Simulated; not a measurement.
{"formula": "Ba2Ca(BO3)2", "space_group": "R-3m", "property": "relaxed structure and formation energy", "method": {"name": "r²SCAN", "program": "dft", "known_error": "On oxides and halides in our tests, it missed measured formation enthalpies by 0.07 eV per atom and volumes by 1% on average. Its competing phases and elements may have used any of our builds. Put on one zero, their energies agreed within 0.13 meV per atom in nine of ten, but about one magnetic run in fifty ended in another state."}, "notes": ["A learned potential took the relaxation's first steps, and DFT finished it. No distortion of lower symmetry was looked for, except any that an order of spins or orbitals brings, so the crystal may be unstable against one.", "The hull is built from a list of measured and predicted phases of these elements, in the same method. Most of those were relaxed by a learned potential and then loosely by DFT, which in a few left the potential's cell as it was.", "The formation energy is relative to bcc Ba, fcc Ca, α-rhombohedral B and O₂ molecules.", "The gap in r²SCAN is typically 20 to 30% too narrow, by our tests."], "structure": {"cell": {"a": 5.496, "c": 17.451}, "sites": [["Ba", "6c", 0, 0, 0.2198], ["Ca", "3a", 0, 0, 0], ["B", "6c", 0, 0, 0.4175], ["O", "18h", 0.1454, 0.8546, 0.5832]], "relaxed_in": "r²SCAN", "before_relaxation": {"source": "a calculated one from the Open Quantum Materials Database", "space_group": "R-3m", "cell": {"a": 5.526, "c": 16.87}, "sites": [["Ba", "6c", 0, 0, 0.2234], ["Ca", "3a", 0, 0, 0], ["B", "6c", 0, 0, 0.4179], ["O", "18h", 0.145, 0.855, 0.5834]]}}, "values": {"formation_energy_eV_per_atom": -3.096, "energy_above_hull_meV_per_atom": 5, "cohesive_energy_eV_per_atom": 6.33, "band_gap_eV": 5.03, "gap_is_direct": true, "least_direct_gap_eV": 5.03, "density_g_per_cm3": 4.72, "volume_Å3_per_atom": 13.83, "magnetic_order": "none", "dimensions_of_bonding": 3, "is_polar": false, "nearest_neighbours_Å": {"B–O": 1.38, "Ca–O": 2.31, "Ba–O": 2.8}, "neighbours": {"Ba": "9 O (6 at 2.80 and 3 at 2.98 Å) [3 more O at 3.71 Å]", "Ca": "6 O at 2.31 Å [CaO₆ octahedron, angles 84 to 96°]", "B": "3 O at 1.38 Å", "O": "1 B at 1.38 Å, 1 Ca at 2.31 Å and 3 Ba (2 at 2.80 and 1 at 2.98 Å)"}, "shortest_distances_of_other_pairs_Å": {"Ba–B": 3.21, "Ba–Ba": 3.67, "Ba–Ca": 3.74}, "lowest_mixture_of_other_formulas": [{"formula": "Ba3(BO3)2", "space_group": "C2/c", "share_of_atoms": 0.667, "formation_energy_eV_per_atom": -3.026, "structure_is_from": "our own calculations"}, {"formula": "Ca3(BO3)2", "space_group": "R-3c", "share_of_atoms": 0.333, "formation_energy_eV_per_atom": -3.146, "structure_is_from": "the Materials Project"}], "energy_above_that_mixture_meV_per_atom": -29}, "measured": ["Measured on Ba2CaB2O6 (C2/m): volume 13.76 Å³/atom (diffraction)."], "notes_on_the_results": {"notes": ["Through its 9 O, Ba shares faces with 3 Ba and 1 Ca, edges with 3 Ca and 3 B, and corners with 6 Ba and 3 B. Through its 6 O, Ca shares faces with 2 Ba, edges with 6 Ba, and corners with 6 B. Through its 3 O, B shares edges with 3 Ba, and corners with 3 Ba and 3 Ca.", "The crystal lies 5 meV per atom above another structure of this formula, a measured one (COD 1510656) in space group C2/m. That structure has a formation energy of −3.101 eV per atom and 13.8 Å³ per atom, and is listed with 11 atoms in its primitive cell. On its own mesh of k-points, that structure's gap is 4.8 eV in r²SCAN.", "No moments survive from a start with parallel spins.", "The band gap is direct, at Γ."]}, "run_times": {"relaxation_and_ground_state": ["The learned potential PET-MAD, first guess at the structure, which DFT may not use (11 atoms): 11 s on 4 vCPUs (Intel Xeon).", "r²SCAN single point, 2 runs (11 atoms): 6 s (245 k-points) and 7 s (4×4×4 k-mesh, spin-polarised) on 4 vCPUs (AMD EPYC).", "r²SCAN relaxation (11 atoms, 4×4×4 k-mesh, 6 steps): 10 s on 4 vCPUs (AMD EPYC).", "r²SCAN single point with band energies, 2 runs (11 atoms, 108 k-points): 6 s (bands at 7 k-points) and 10 s (bands at 60 k-points) on 4 vCPUs (AMD EPYC).", "Together these used 3.3 vCPU-minutes."]}}